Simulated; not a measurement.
{"formula": "Zn4Ta2O9", "space_group": "P-3c1", "property": "phonon spectrum", "method": {"name": "harmonic phonons by finite displacements in r²SCAN", "program": "The DFT code for the forces and phonopy 4.13 for the interpolation, with our own scripts for the force constants and sums", "known_error": "In our tests of r²SCAN on insulators without moments, the highest optical frequency at Γ, without any longitudinal shift, was typically 1.3% from the measured one (91 crystals) and the entropy at 298 K 1.2% (62), with nine in ten within about 6 and 4%, but one soft polar mode was 30% too low."}, "notes": ["The force constants are from frozen waves at 4 distinct wavevectors, on a superlattice that is at least 10 Å across.", "The LO–TO splitting is from Born charges and ε∞ found by perturbation theory with r²SCAN.", "The sums over the modes are given whether or not the crystal survives to each temperature, and leave out anharmonicity and thermal expansion.", "An instability between the calculated wavevectors could be missed, as could a weak one to a uniform strain.", "The Debye temperature is that of a Debye spectrum with the same mean frequency, and can lie far from the usual one, which rests on the sound waves.", "The dispersion's lines are in the reciprocal axes of the conventional cell, and run from Γ up to the wave that doubles the primitive cell. A point with * is interpolated, which is least sure for the lowest branches, and can make a real mode imaginary. At ζ = 0 the longitudinal modes have their shift for that direction.", "The values leave out spin–orbit coupling.", "The remaining notes are on the crystal's structure and ground state.", "In a wide-gap oxide of Ti, V, Nb, Ta, Mo or W, the gap in r²SCAN is typically 0 to 15% below the measured edge of absorption, by our tests."], "values": {"has_imaginary_modes": false, "highest_frequency_cm-1": 815, "optical_frequencies_at_gamma_cm-1": [56, 56, 57, 57, 94, 97, 102, 104, 104, 113, 121, 128, 128, 136, 144, 148, 156, 156, 162, 162, 170, 170, 185, 185, 186, 186, 198, 214, 214, 214, 214, 219, 219, 231, 239, 239, 242, 242, 242, 248, 248, 249, 304, 304, 333, 333, 348, 348, 350, 356, 362, 362, 367, 367, 372, 374, 374, 396, 398, 406, 433, 436, 446, 450, 450, 452, 452, 564, 574, 574, 574, 574, 595, 595, 598, 598, 626, 627, 650, 650, 651, 651, 651, 757, 799, 811, 815], "frequencies_at_zone_boundary_cm-1": {"A": [28, 28, 28, 28, 68, 68, 86, 86, 86, 86, 101, 101, 111, 111, 140, 140, 142, 142, 142, 142, 170, 170, 170, 170, 181, 181, 185, 185, 185, 185, 214, 214, 214, 214, 227, 227, 227, 227, 238, 238, 245, 245, 245, 245, 318, 318, 318, 318, 353, 353, 356, 356, 356, 356, 372, 372, 372, 372, 376, 376, 396, 396, 421, 421, 451, 451, 451, 451, 455, 455, 574, 574, 574, 574, 596, 596, 596, 596, 627, 627, 650, 650, 650, 650, 651, 651, 796, 796, 813, 813], "M": [64, 70, 71, 77, 82, 88, 90, 93, 95, 98, 100, 106, 118, 122, 124, 126, 127, 137, 150, 152, 153, 162, 164, 169, 176, 180, 183, 183, 194, 197, 205, 209, 210, 227, 229, 229, 232, 244, 247, 251, 253, 257, 257, 273, 273, 275, 297, 297, 309, 311, 338, 340, 351, 358, 358, 364, 372, 376, 389, 392, 394, 403, 405, 421, 437, 447, 461, 466, 485, 490, 517, 520, 571, 572, 573, 575, 602, 603, 634, 642, 643, 644, 674, 677, 753, 762, 768, 768, 791, 791], "L": [72, 72, 77, 77, 82, 82, 89, 89, 94, 94, 104, 104, 121, 121, 124, 124, 133, 133, 148, 148, 158, 158, 167, 167, 178, 178, 183, 183, 199, 199, 205, 205, 217, 217, 229, 229, 238, 238, 245, 245, 265, 265, 273, 273, 274, 274, 286, 286, 306, 306, 345, 345, 353, 353, 365, 365, 371, 371, 390, 390, 399, 399, 410, 410, 444, 444, 463, 463, 488, 488, 518, 518, 571, 571, 575, 575, 602, 602, 638, 638, 644, 644, 676, 676, 757, 757, 768, 768, 791, 791]}, "dispersion_cm-1": {"(ζ, 0, 0)": {"ζ = 0": [0, 0, 0, 56, 57, 57, 57, 94, 97, 102, 104, 104, 113, 121, 128, 129, 136, 144, 148, 156, 160, 162, 162, 170, 170, 185, 185, 186, 190, 198, 214, 214, 214, 217, 219, 227, 231, 239, 242, 242, 242, 248, 248, 249, 262, 304, 304, 333, 333, 348, 350, 356, 360, 362, 362, 367, 372, 372, 374, 396, 398, 406, 415, 433, 436, 446, 450, 452, 452, 488, 564, 574, 574, 574, 574, 595, 595, 598, 626, 627, 650, 650, 651, 651, 651, 752, 757, 799, 811, 815], "ζ = 1/4*": [40, 52, 60, 70, 80, 81, 83, 95, 96, 103, 105, 105, 116, 128, 130, 134, 134, 136, 140, 148, 154, 161, 163, 163, 166, 181, 187, 190, 195, 198, 207, 208, 213, 214, 223, 230, 232, 241, 242, 248, 250, 256, 256, 276, 281, 285, 303, 309, 310, 315, 320, 354, 360, 361, 367, 368, 372, 381, 386, 390, 400, 404, 414, 424, 431, 439, 457, 457, 496, 504, 521, 524, 562, 562, 585, 586, 609, 610, 610, 619, 652, 655, 662, 664, 722, 754, 763, 793, 795, 806], "ζ = 1/2": [64, 70, 71, 77, 82, 88, 90, 93, 95, 98, 100, 106, 118, 122, 124, 126, 127, 137, 150, 152, 153, 162, 164, 169, 176, 180, 183, 183, 194, 197, 205, 209, 210, 227, 229, 229, 232, 244, 247, 251, 253, 257, 257, 273, 273, 275, 297, 297, 309, 311, 338, 340, 351, 358, 358, 364, 372, 376, 389, 392, 394, 403, 405, 421, 437, 447, 461, 466, 485, 490, 517, 520, 571, 572, 573, 575, 602, 603, 634, 642, 643, 644, 674, 677, 753, 762, 768, 768, 791, 791]}, "(ζ, ζ, 0)": {"ζ = 0": [0, 0, 0, 56, 57, 57, 57, 94, 97, 102, 104, 104, 113, 121, 128, 129, 136, 144, 148, 156, 160, 162, 162, 170, 170, 185, 185, 186, 190, 198, 214, 214, 214, 217, 219, 227, 231, 239, 242, 242, 242, 248, 248, 249, 262, 304, 304, 333, 333, 348, 350, 356, 360, 362, 362, 367, 372, 372, 374, 396, 398, 406, 415, 433, 436, 446, 450, 452, 452, 488, 564, 574, 574, 574, 574, 595, 595, 598, 626, 627, 650, 650, 651, 651, 651, 752, 757, 799, 811, 815], "ζ = 1/3*": [69, 69, 71, 82, 82, 92, 92, 102, 102, 102, 103, 109, 111, 111, 113, 113, 115, 122, 147, 147, 151, 151, 161, 180, 180, 181, 192, 192, 198, 198, 198, 208, 212, 212, 230, 240, 240, 244, 244, 249, 249, 258, 258, 266, 267, 292, 301, 302, 302, 308, 352, 352, 355, 360, 363, 363, 375, 377, 381, 381, 409, 409, 421, 421, 430, 430, 474, 474, 475, 476, 476, 493, 582, 584, 584, 590, 590, 591, 632, 632, 634, 634, 727, 727, 732, 732, 759, 776, 782, 796], "ζ = 1/2": [64, 70, 71, 77, 82, 88, 90, 93, 95, 98, 100, 106, 118, 122, 124, 126, 127, 137, 150, 152, 153, 162, 164, 169, 176, 180, 183, 183, 194, 197, 205, 209, 210, 227, 229, 229, 232, 244, 247, 251, 253, 257, 257, 273, 273, 275, 297, 297, 309, 311, 338, 340, 351, 358, 358, 364, 372, 376, 389, 392, 394, 403, 405, 421, 437, 447, 461, 466, 485, 490, 517, 520, 571, 572, 573, 575, 602, 603, 634, 642, 643, 644, 674, 677, 753, 762, 768, 768, 791, 791]}, "(0, 0, ζ)": {"ζ = 0": [0, 0, 0, 56, 56, 57, 57, 97, 102, 104, 104, 110, 113, 121, 128, 128, 136, 144, 148, 156, 156, 162, 162, 170, 170, 185, 185, 186, 186, 203, 214, 214, 214, 214, 219, 219, 231, 239, 239, 242, 242, 242, 248, 248, 304, 304, 333, 333, 348, 348, 350, 356, 362, 362, 367, 367, 372, 374, 374, 382, 396, 398, 406, 436, 446, 450, 450, 452, 452, 459, 574, 574, 574, 574, 595, 595, 598, 598, 626, 627, 650, 650, 651, 651, 651, 651, 794, 799, 811, 815], "ζ = 1/4*": [14, 14, 35, 42, 42, 71, 71, 95, 98, 98, 98, 107, 110, 113, 133, 133, 137, 143, 151, 151, 162, 165, 165, 172, 172, 184, 184, 187, 187, 196, 213, 213, 215, 215, 221, 221, 234, 235, 235, 241, 243, 243, 248, 248, 309, 309, 328, 328, 350, 351, 351, 355, 360, 360, 369, 369, 373, 374, 374, 380, 396, 396, 411, 430, 450, 450, 450, 451, 451, 458, 574, 574, 574, 574, 596, 596, 597, 597, 626, 627, 650, 650, 651, 651, 651, 651, 794, 798, 812, 815], "ζ = 1/2": [28, 28, 28, 28, 68, 68, 86, 86, 86, 86, 101, 101, 111, 111, 140, 140, 142, 142, 142, 142, 170, 170, 170, 170, 181, 181, 185, 185, 185, 185, 214, 214, 214, 214, 227, 227, 227, 227, 238, 238, 245, 245, 245, 245, 318, 318, 318, 318, 353, 353, 356, 356, 356, 356, 372, 372, 372, 372, 376, 376, 396, 396, 421, 421, 451, 451, 451, 451, 455, 455, 574, 574, 574, 574, 596, 596, 596, 596, 627, 627, 650, 650, 650, 650, 651, 651, 796, 796, 813, 813]}}, "density_of_states": {"bin_width_cm-1": 50, "percent_of_modes": [1, 10, 12, 11, 11, 8, 5, 10, 6, 4, 2, 5, 5, 3, 2, 4, 1]}, "mean_frequency_cm-1": 334, "mean_frequency_by_element_cm-1": {"Zn": 167, "Ta": 178, "O": 442}, "debye_temperature_of_the_mean_frequency_K": 640, "widest_gap_cm-1": 0, "zero_point_energy_meV_per_atom": 62.1, "vibrational_free_energy_meV_per_atom": {"50 K": 62, "100 K": 60, "200 K": 49, "298 K": 31, "600 K": -63, "1000 K": -242}, "vibrational_entropy_J_per_K_mol_atoms": {"50 K": 1.6, "100 K": 5.9, "200 K": 14.5, "298 K": 21.6, "600 K": 36.8, "1000 K": 49.0}, "isochoric_heat_capacity_J_per_K_mol_atoms": {"50 K": 3.6, "100 K": 9.0, "200 K": 16.0, "298 K": 19.6, "600 K": 23.3, "1000 K": 24.3}, "isochoric_specific_heat_at_298_K_J_per_g_K": 0.383, "mean_on_site_force_constant_N_per_m": {"Zn": 133, "Ta": 562, "O": 216}, "rms_displacement_along_one_axis_at_298_K_Å": {"Zn": 0.088, "Ta": 0.064, "O": 0.082}, "rms_displacement_along_one_axis_at_0_K_Å": {"Zn": 0.044, "Ta": 0.028, "O": 0.055}, "rms_displacement_by_axis_at_298_K_Å": {"Zn": {"c": 0.104, "perpendicular to c": 0.079}, "Ta": {"c": 0.06, "perpendicular to c": 0.065}, "O": {"c": 0.088, "perpendicular to c": 0.078}}}, "structure": {"cell": {"a": 5.172, "c": 14.151}, "sites": [["Zn", "4d", "1/3", "2/3", 0.0159], ["Zn", "4d", "1/3", "2/3", 0.3011], ["Ta", "4c", 0, 0, 0.1408], ["O", "6f", 0.2859, 0, 0.25], ["O", "12g", 0.022, 0.3415, 0.9158]], "relaxed_in": "r²SCAN", "starting_structure": "a calculated one from the Materials Project"}, "ground_state": {"method": "r²SCAN", "program": "dft", "energy_above_hull_meV_per_atom": 31, "magnetic_order": "none"}, "notes_on_the_results": {"notes": ["The optical frequencies at Γ are without the shift of the longitudinal modes, which takes none above the highest.", "The zone's boundary is listed only where a wave doubles the cell. The softest mode there has 47% of its kinetic energy on Ta, 34% on Zn and 19% on O, and moves the atoms mostly perpendicular to c.", "The spectrum has no gap wider than 6 cm⁻¹."]}, "run_times": {"this_property": ["r²SCAN single point (30 atoms, 72 k-points): 22 s on 4 vCPUs (AMD EPYC).", "r²SCAN single point, 70 runs: from 16 s (30 atoms, 72 k-points) to 90 s (60 atoms, 36 k-points) on 16 vCPUs, summing to 38 min.", "r²SCAN DFPT permittivity and Born charges with their ground state (30 atoms, 36 k-points, further k-points of its own for the field's response): 35 s on 4 vCPUs (AMD EPYC 9R45).", "phonopy, phonon spectrum and thermal properties from given force constants (30 atoms): 13 s on 4 vCPUs (AMD EPYC).", "phonopy, phonon density of states from given force constants (30 atoms): 6 s on 4 vCPUs (AMD EPYC).", "phonopy, phonon dispersion from given force constants (30 atoms): 2 s on 4 vCPUs (AMD EPYC).", "Together these used 10 vCPU-hours."]}}